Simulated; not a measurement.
{"material": "amorphous SiO₂/largely crystalline HfO₂ with an oxide layer of 75% Zr and 25% Mg", "family": "dipole layers between amorphous silica and largely crystalline hafnia", "design": {"dopant": "Mg", "codopant": "Zr", "share": 75}, "added_cations_1e14_per_cm2": {"Mg": 1.81, "Zr": 5.44}, "method": "Learned potentials made this structure. NEP89 quenched the two films, and PET-MAD relaxed them, and then, with every mass set to 25 u, melted the middle of the stack at 5000 K, held it at 3200 K for 4.5 ps, cooled it to 1400 K in 9 ps and then to 100 K, and relaxed it. r²SCAN at 500 eV (PAW, Γ point, dipole correction) then relaxed it for up to 12 steps, towards 0.12 eV/Å. Atoms tagged 0 stayed where the potentials put them, and those tagged 2 moved as one body. The undoped stacks' and crystalline oxides' values were calculated beforehand in the DFT code, with the same PAW files. A threshold shift is the vacuum step of a blank, which is the same stack with a layer of HfO₂, less this stack's.", "check_against_measurements": "This method missed its check: for six elements, differences between mean shifts were 0.32 V off, where 0.25 was allowed and predicting no change gives 0.44. That supports a large change's direction, and not its size. The other quantities are unchecked. No measured shift was compared for Zr.", "limits": "There is no silicon channel, gate metal or fixed charge, and the layer was put at the interface by hand. The potentials have no explicit long-range electrostatics. PET-MAD's energies favour large dipoles more than r²SCAN's do, so it probably exaggerates differences between layers. The slab's free faces can set its gap. The melt's height is fixed by an assumed volume for each oxide, which the added thickness mostly repeats.", "note": "This is one small glass. Its step scatters from glass to glass by 0.6 to 1.2 V, depending on the layer, so only the mean of many is a prediction. A state's shares are as the DFT code divides it among the atoms, and another division would give other shares.", "zero_of_the_shifts": "The blank only adds HfO₂ to HfO₂, which should shift nothing, yet its vacuum step lies 0.26 ± 0.05 V from that of the stack with no layer, for an unknown cause. So the zero of these shifts is unsure by about that much, and those from the blank were mostly more negative than the measured ones. This layer's mean shift is negative from the blank and positive from the stack with no layer, so the calculation doesn't show which way it moves a threshold.", "threshold_shift_of_all_cells_V": {"mean": -0.092, "standard_error": 0.061, "cells": 128, "mean_from_the_stack_with_no_layer": 0.173}, "r2SCAN": {"vacuum_step_hafnia_less_silica_eV": -1.465, "slab_gap_eV": 4.201, "highest_filled_state_shares": {"O": 0.94, "Si": 0.03, "Hf": 0.01, "Zr": 0.0, "Mg": 0.01}, "lowest_empty_state_shares": {"O": 0.39, "Si": 0.0, "Hf": 0.6, "Zr": 0.01, "Mg": 0.0}, "threshold_shift_V": 0.499, "largest_force_left_eV_per_angstrom": 0.089, "dopants": {"Mg": {"effective_coordination_number": 3.63, "oxygen_bond_angstrom": 2.021, "share_of_its_oxygens_on_Si": 0.57, "share_of_its_oxygens_on_Hf": 0.71}, "Zr": {"effective_coordination_number": 5.04, "oxygen_bond_angstrom": 2.056, "share_of_its_oxygens_on_Si": 0.32, "share_of_its_oxygens_on_Hf": 0.75}}, "Si_O_Si_bridges": 41, "oxygens_on_one_Si": 14, "O_O_bonds": 0}, "HSE06_on_that_structure": {"vacuum_step_hafnia_less_silica_eV": -1.576, "slab_gap_eV": 5.278}, "structure_from_the_learned_potentials": {"cell_angstrom": [10.5, 10.5, 29.0], "elements": "O Si Si Si O O O Si O O O O O O O Si O O Si Si O O Si O O Si O O Si O Si O Si O Si O O O Si O O O O O Si Si O O O Si O O O O Si O O Si O O O O O Si O Si O Si Si Si O O O O Hf O O O Hf Hf O Hf O Hf Hf O O Hf O O O O Hf O O O O Hf Hf O O O Hf O O Hf O O O O Hf O Hf Hf O O Hf Hf Hf O O O O O O O O O Hf O O Hf Hf Hf Hf O O O O Hf O O O O O O Zr Zr O O Mg Zr O O O Zr Mg O O Zr O Zr O O O O", "tags": "0001010110010101001110110111000101111000000100001001010101111010110001011212121111122222121211121222222211212221121212112122121111212212112221111111111111111111111111", "positions_angstrom": [[7.743, 0.365, 5.608], [9.655, 6.299, 8.227], [7.18, 1.645, 6.484], [0.43, 6.041, 16.192], [1.966, 5.513, 5.811], [2.76, 3.902, 9.741], [10.245, 7.582, 7.442], [1.975, 9.003, 10.275], [0.924, 10.115, 10.799], [6.762, 8.245, 5.414], [7.498, 1.3, 8.062], [9.367, 0.849, 10.46], [8.402, 5.485, 7.577], [6.427, 7.38, 11.681], [0.429, 5.288, 8.149], [3.556, 0.328, 15.207], [3.124, 0.401, 6.835], [3.268, 7.054, 7.573], [3.204, 8.762, 12.774], [4.345, 3.833, 12.537], [9.771, 5.03, 15.675], [9.973, 4.476, 5.857], [5.012, 6.629, 11.386], [5.07, 5.068, 11.754], [5.882, 6.712, 7.402], [0.235, 6.44, 10.829], [9.411, 2.577, 14.322], [7.116, 10.14, 10.179], [1.796, 0.036, 7.705], [5.55, 1.588, 6.284], [4.544, 6.226, 8.159], [6.485, 9.159, 13.713], [3.195, 3.532, 8.251], [9.481, 6.632, 9.789], [1.788, 3.747, 11.011], [1.518, 3.671, 16.144], [0.693, 4.905, 10.886], [1.057, 1.199, 8.599], [6.973, 10.341, 8.61], [4.412, 6.795, 5.275], [4.245, 4.676, 7.777], [9.366, 8.758, 5.423], [4.045, 2.17, 8.36], [0.831, 5.752, 17.766], [7.913, 9.271, 6.003], [8.308, 4.665, 6.18], [7.144, 5.593, 5.376], [2.264, 9.379, 8.75], [8.778, 2.952, 17.612], [2.872, 6.86, 5.995], [5.365, 10.351, 8.252], [4.666, 6.644, 9.77], [7.734, 9.245, 7.652], [3.997, 7.311, 12.565], [6.051, 6.814, 5.79], [1.023, 2.312, 10.982], [7.751, 3.126, 6.154], [8.256, 10.48, 11.286], [3.824, 9.984, 13.73], [8.142, 7.115, 13.82], [3.266, 9.267, 11.225], [1.903, 3.441, 7.239], [10.247, 6.736, 12.303], [0.908, 4.65, 6.716], [1.423, 7.489, 10.412], [7.375, 8.101, 12.795], [0.64, 10.018, 6.734], [0.274, 8.526, 6.243], [4.538, 0.976, 7.402], [0.469, 1.038, 10.165], [1.712, 7.989, 5.605], [7.652, 0.838, 12.514], [6.852, 4.421, 16.15], [2.149, 5.81, 21.904], [9.793, 2.436, 19.569], [10.122, 2.315, 21.697], [7.626, 7.794, 16.445], [2.15, 9.311, 21.907], [7.354, 4.247, 18.238], [4.706, 5.855, 19.647], [0.555, 0.531, 19.975], [10.052, 5.82, 19.544], [8.31, 1.115, 19.552], [3.615, 9.309, 23.304], [6.28, 0.566, 22.202], [7.395, 2.318, 21.905], [4.867, 5.816, 21.72], [6.28, 7.564, 22.203], [3.93, 1.851, 14.916], [4.91, 0.563, 23.677], [0.793, 7.53, 20.076], [7.725, 4.066, 23.721], [10.139, 9.123, 19.661], [8.746, 4.175, 19.859], [6.069, 3.971, 19.979], [7.392, 9.316, 21.908], [8.546, 8.982, 11.954], [3.615, 2.309, 23.304], [8.872, 2.315, 23.285], [10.164, 7.565, 23.652], [7.724, 0.567, 23.72], [10.12, 5.814, 21.697], [3.614, 5.81, 23.302], [4.867, 9.315, 21.721], [8.813, 7.482, 19.94], [4.703, 2.464, 19.537], [2.467, 7.559, 23.721], [5.972, 2.392, 17.812], [2.467, 4.06, 23.72], [4.91, 7.561, 23.678], [1.035, 0.56, 22.185], [5.654, 0.607, 19.882], [9.396, 9.404, 16.48], [1.035, 4.06, 22.182], [3.575, 7.363, 19.244], [2.467, 0.559, 23.725], [10.172, 2.94, 16.104], [8.872, 5.814, 23.285], [1.731, 0.505, 17.91], [0.826, 4.105, 19.927], [10.165, 4.061, 23.653], [3.54, 4.219, 19.579], [10.162, 0.564, 23.653], [4.91, 4.063, 23.679], [6.049, 7.542, 20.167], [4.868, 2.316, 21.722], [3.2, 2.081, 18.236], [6.557, 1.874, 14.695], [7.374, 7.514, 18.533], [8.608, 5.889, 18.001], [2.15, 2.308, 21.907], [5.392, 3.065, 15.766], [1.034, 7.561, 22.183], [8.871, 9.314, 23.285], [8.36, 0.992, 14.481], [7.394, 5.815, 21.906], [0.669, 2.294, 18.046], [3.011, 10.138, 19.079], [7.725, 7.564, 23.719], [6.28, 4.065, 22.203], [10.12, 9.314, 21.697], [3.929, 4.514, 16.821], [5.957, 9.113, 18.102], [0.482, 9.361, 17.813], [10.244, 7.541, 15.842], [2.166, 0.141, 15.975], [10.349, 7.978, 13.767], [6.0, 8.801, 15.692], [1.716, 8.534, 13.338], [4.736, 10.251, 16.157], [8.01, 5.967, 15.526], [7.029, 0.492, 18.23], [9.866, 0.855, 16.219], [7.508, 10.44, 16.217], [4.605, 4.302, 14.149], [2.108, 3.861, 18.056], [5.624, 0.993, 13.112], [4.755, 7.247, 15.525], [6.066, 5.934, 18.209], [3.615, 5.692, 15.289], [4.91, 2.43, 12.155], [4.513, 9.083, 19.598], [9.417, 9.642, 14.388], [2.713, 3.966, 12.327], [1.712, 6.232, 15.204], [8.499, 9.376, 18.372]]}, "structure_after_r2SCAN": {"cell_angstrom": [10.5, 10.5, 29.0], "elements": "O Si Si Si O O O Si O O O O O O O Si O O Si Si O O Si O O Si O O Si O Si O Si O Si O O O Si O O O O O Si Si O O O Si O O O O Si O O Si O O O O O Si O Si O Si Si Si O O O O Hf O O O Hf Hf O Hf O Hf Hf O O Hf O O O O Hf O O O O Hf Hf O O O Hf O O Hf O O O O Hf O Hf Hf O O Hf Hf Hf O O O O O O O O O Hf O O Hf Hf Hf Hf O O O O Hf O O O O O O Zr Zr O O Mg Zr O O O Zr Mg O O Zr O Zr O O O O", "tags": "0001010110010101001110110111000101111000000100001001010101111010110001011212121111122222121211121222222211212221121212112122121111212212112221111111111111111111111111", "positions_angstrom": [[7.743, 0.365, 5.608], [9.655, 6.299, 8.227], [7.18, 1.645, 6.484], [0.56, 6.044, 16.079], [1.966, 5.513, 5.811], [2.778, 3.874, 9.747], [10.245, 7.582, 7.442], [2.009, 8.98, 10.27], [0.977, 10.1, 10.824], [6.762, 8.245, 5.414], [7.498, 1.3, 8.062], [9.407, 0.787, 10.358], [8.402, 5.485, 7.577], [6.516, 7.302, 11.604], [0.429, 5.288, 8.149], [3.68, 0.308, 15.126], [3.124, 0.401, 6.835], [3.268, 7.054, 7.573], [3.31, 8.742, 12.716], [4.398, 3.791, 12.481], [9.918, 5.032, 15.538], [9.973, 4.476, 5.857], [5.077, 6.589, 11.344], [5.098, 5.023, 11.678], [5.882, 6.712, 7.402], [0.283, 6.4, 10.802], [9.567, 2.572, 14.179], [7.114, 10.129, 10.176], [1.796, 0.036, 7.705], [5.55, 1.588, 6.284], [4.544, 6.226, 8.159], [6.563, 9.135, 13.578], [3.195, 3.532, 8.251], [9.508, 6.615, 9.794], [1.813, 3.708, 11.016], [1.691, 3.708, 16.005], [0.72, 4.861, 10.86], [1.057, 1.199, 8.599], [6.973, 10.341, 8.61], [4.412, 6.795, 5.275], [4.245, 4.676, 7.777], [9.366, 8.758, 5.423], [4.045, 2.17, 8.36], [0.961, 5.733, 17.646], [7.913, 9.271, 6.003], [8.308, 4.665, 6.18], [7.144, 5.593, 5.376], [2.264, 9.379, 8.75], [8.971, 2.99, 17.456], [2.872, 6.86, 5.995], [5.365, 10.351, 8.252], [4.671, 6.649, 9.752], [7.734, 9.245, 7.652], [4.095, 7.291, 12.524], [6.051, 6.814, 5.79], [1.047, 2.274, 11.003], [7.751, 3.126, 6.154], [8.321, 10.435, 11.215], [3.943, 9.954, 13.663], [8.233, 7.106, 13.731], [3.339, 9.234, 11.165], [1.903, 3.441, 7.239], [10.335, 6.68, 12.289], [0.908, 4.65, 6.716], [1.461, 7.462, 10.383], [7.461, 8.061, 12.692], [0.64, 10.018, 6.734], [0.274, 8.526, 6.243], [4.538, 0.976, 7.402], [0.511, 1.011, 10.16], [1.712, 7.989, 5.605], [7.774, 0.814, 12.444], [6.981, 4.396, 16.02], [2.252, 5.773, 21.762], [9.936, 2.421, 19.412], [10.225, 2.278, 21.556], [7.742, 7.773, 16.32], [2.253, 9.273, 21.765], [7.496, 4.213, 18.104], [4.835, 5.81, 19.492], [0.679, 0.512, 19.837], [10.173, 5.794, 19.406], [8.434, 1.134, 19.368], [3.718, 9.272, 23.163], [6.383, 0.529, 22.061], [7.498, 2.28, 21.764], [4.97, 5.778, 21.579], [6.383, 7.527, 22.061], [4.046, 1.833, 14.844], [5.013, 0.526, 23.536], [0.917, 7.5, 19.935], [7.829, 4.029, 23.58], [10.26, 9.091, 19.522], [8.87, 4.145, 19.731], [6.193, 3.934, 19.846], [7.495, 9.278, 21.766], [8.628, 8.931, 11.842], [3.718, 2.272, 23.163], [8.975, 2.277, 23.144], [10.268, 7.527, 23.51], [7.827, 0.53, 23.578], [10.224, 5.776, 21.556], [3.717, 5.772, 23.161], [4.97, 9.278, 21.58], [8.94, 7.452, 19.804], [4.838, 2.425, 19.408], [2.57, 7.522, 23.579], [6.108, 2.369, 17.681], [2.57, 4.022, 23.579], [5.014, 7.524, 23.536], [1.139, 0.522, 22.044], [5.793, 0.567, 19.754], [9.514, 9.413, 16.368], [1.138, 4.022, 22.041], [3.727, 7.321, 19.042], [2.57, 0.522, 23.584], [10.348, 2.947, 15.942], [8.975, 5.776, 23.143], [1.873, 0.482, 17.828], [0.951, 4.069, 19.788], [10.269, 4.024, 23.512], [3.668, 4.172, 19.476], [10.266, 0.527, 23.511], [5.014, 4.026, 23.537], [6.166, 7.5, 20.026], [4.971, 2.279, 21.58], [3.344, 2.054, 18.102], [6.68, 1.861, 14.598], [7.504, 7.478, 18.394], [8.746, 5.866, 17.866], [2.253, 2.271, 21.765], [5.523, 3.046, 15.666], [1.138, 7.523, 22.041], [8.974, 9.276, 23.144], [8.492, 1.004, 14.389], [7.497, 5.778, 21.764], [0.825, 2.27, 17.887], [3.155, 10.134, 19.006], [7.828, 7.527, 23.578], [6.383, 4.028, 22.062], [10.224, 9.277, 21.556], [4.073, 4.526, 16.769], [6.078, 9.066, 17.958], [0.6, 9.362, 17.69], [10.361, 7.544, 15.757], [2.29, 0.116, 15.89], [10.459, 7.972, 13.69], [6.117, 8.778, 15.566], [1.818, 8.53, 13.264], [4.863, 10.231, 16.071], [8.129, 5.939, 15.392], [7.138, 0.45, 18.092], [9.961, 0.858, 16.09], [7.619, 10.416, 16.097], [4.699, 4.277, 14.078], [2.255, 3.837, 17.94], [5.755, 0.97, 13.016], [4.888, 7.216, 15.44], [6.216, 5.89, 18.079], [3.725, 5.675, 15.221], [4.967, 2.39, 12.095], [4.644, 9.033, 19.455], [9.512, 9.632, 14.273], [2.756, 3.916, 12.322], [1.841, 6.278, 15.104], [8.615, 9.356, 18.261]]}, "run_times": ["melt and quench of 2 cells with the learned potential PET-MAD, 64 runs (166 atoms): 2,265 to 5,915 s each on 4 vCPUs (AMD EPYC, Intel Xeon).", "r²SCAN relaxation, 128 runs (166 atoms): 116 to 1,186 s each on 16 vCPUs (AMD EPYC, Intel Xeon).", "HSE06 single point, 4 runs (166 atoms): 663 to 795 s each on 16 vCPUs (AMD EPYC, Intel Xeon)."]}